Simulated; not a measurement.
{"formula": "BiI3", "space_group": "R-3", "property": "Seebeck coefficient against doping and temperature", "of": {"carriers": "holes"}, "method": {"name": "Boltzmann equation at a constant relaxation time, on HSE06's bands with spin–orbit coupling, as our own script fitted them to its levels and r²SCAN's", "program": "The DFT code and BoltzTraP2 26.3.1", "known_error": "In our only tests with gaps over 1 eV in r²SCAN, on three oxides and TiCoSb, whose gaps reach 2.2 eV, it fell short of all 14 measured coefficients, typically by a third."}, "notes": ["BoltzTraP2 interpolated the bands from 115 k-points that symmetry leaves distinct, and misses further points near the edges by about 1 meV.", "Each mass is that of one parabolic band with as many holes and the same conductivity or Seebeck coefficient.", "The values without an axis are for grains of all orientations side by side.", "While one sign of carrier conducts, the coefficient depends on how the relaxation time changes with energy, and not on its length. The second set of values has scattering in proportion to the density of states, which in doped crystals missed measurements by more, nearly always falling short, and sometimes had the wrong sign.", "The highest power factor is sought among the dopings of 10¹⁷ to 10²¹ per cm³ that give the coefficient the carriers' own sign, and leave the Fermi level within 0.5 eV of the gap.", "Doping only moves the Fermi level in the static crystal's bands, which is crude at 10²¹ per cm³. Phonon drag and polarons are left out, and whether the crystal can be so doped or so heated isn't calculated.", "The remaining notes are on the crystal's structure and ground state.", "Without spin–orbit coupling, the gap in r²SCAN+rVV10 of a compound of Pb, Bi or Po can be far wider than the real one, as it is in PbTe and Bi₂Te₃.", "With spin–orbit coupling a gap in r²SCAN+rVV10 is usually too narrow, so it needn't be nearer the real one than the gap without."], "caution": "Some of these results are doubtful; see the notes after them.", "structure": {"cell": {"a": 7.55, "c": 20.871}, "sites": [["Bi", "6c", 0, 0, 0.1666], ["I", "18f", 0.0033, 0.3353, 0.9198]], "relaxed_in": "r²SCAN+rVV10", "starting_structure": "a measured one from the Crystallography Open Database"}, "values": {"net_doping_per_cm3": [1e+18, 1e+19, 1e+20, 1e+21], "seebeck_coefficient_microvolt_per_K": {"300 K": [671, 473, 275, 83], "600 K": [724, 526, 327, 128], "900 K": [756, 558, 360, 162]}, "seebeck_coefficient_with_scattering_by_density_of_states_microvolt_per_K": {"300 K": [642, 444, 249, 68], "600 K": [703, 505, 307, 108], "900 K": [736, 539, 340, 142]}, "seebeck_coefficient_by_axis_microvolt_per_K": {"a": {"300 K": [676, 478, 280, 87], "600 K": [725, 526, 328, 126], "900 K": [754, 555, 357, 156]}, "c": {"300 K": [654, 455, 257, 68], "600 K": [720, 521, 324, 134], "900 K": [767, 569, 372, 181]}}, "conductivity_over_relaxation_time_1e18_per_ohm_m_s": {"300 K": [0.016, 0.16, 1.5, 12], "600 K": [0.011, 0.11, 1.1, 9.0], "900 K": [0.0082, 0.082, 0.8, 6.9]}, "conductivity_over_relaxation_time_by_axis_1e18_per_ohm_m_s": {"a": {"300 K": [0.018, 0.18, 1.8, 15], "600 K": [0.013, 0.13, 1.3, 11], "900 K": [0.0098, 0.098, 0.96, 8.2]}, "c": {"300 K": [0.01, 0.1, 1.0, 6.8], "600 K": [0.0066, 0.066, 0.64, 5.1], "900 K": [0.005, 0.05, 0.49, 4.2]}}, "undoped_seebeck_coefficient_microvolt_per_K": {"900 K": -538}, "undoped_seebeck_coefficient_with_scattering_by_density_of_states_microvolt_per_K": {"900 K": -937}, "undoped_seebeck_coefficient_by_axis_microvolt_per_K": {"a": {"900 K": -577}, "c": {"900 K": -302}}, "undoped_conductivity_over_relaxation_time_1e18_per_ohm_m_s": {"900 K": 0.00017}, "undoped_conductivity_over_relaxation_time_by_axis_1e18_per_ohm_m_s": {"a": {"900 K": 0.00022}, "c": {"900 K": 7.3e-05}}, "undoped_carriers_of_each_sign_per_cm3": {"900 K": 5000000000000000.0}, "fermi_level_below_the_valence_band_top_eV": {"300 K": [-0.15, -0.09, -0.03, 0.06], "600 K": [-0.35, -0.23, -0.11, 0.04], "900 K": [-0.56, -0.38, -0.2, 0.0]}, "conductivity_mass_in_electron_masses": {"300 K": [1.8, 1.8, 1.8, 2.3], "600 K": [2.5, 2.6, 2.6, 3.1], "900 K": [3.4, 3.5, 3.5, 4.1]}, "seebeck_mass_in_electron_masses": {"300 K": [4.0, 4.0, 3.9, 2.9], "600 K": [3.0, 3.0, 2.9, 2.4], "900 K": [2.6, 2.6, 2.5, 2.3]}, "highest_power_factor_over_relaxation_time_1e10_W_per_m_K2_s": {"300 K": 15, "600 K": 18, "900 K": 19}, "doping_at_that_power_factor_per_cm3": {"300 K": 3e+20, "600 K": 5e+20, "900 K": 7e+20}, "seebeck_coefficient_at_that_power_factor_microvolt_per_K": {"300 K": 181, "600 K": 194, "900 K": 194}, "gap_of_these_bands_eV": 1.79}, "ground_state": {"method": "r²SCAN+rVV10", "program": "dft", "energy_above_hull_meV_per_atom": 0, "magnetic_order": "none"}, "notes_on_the_results": {"notes": ["The bands are r²SCAN's, corrected by a fit to HSE06's own levels at 34 k-points. Near the edges the fit misses a point that is left out of it by about 3 meV, on average.", "The bands have a gap of 1.79 eV, against a gap of 1.51 eV in r²SCAN with spin–orbit coupling.", "Within 0.3 eV of their top, the valence bands have maxima at a point near k = (0.1, 0.12, 0.68) (2 valleys), at a point near k = (0.13, 0.12, 0.12) (6 valleys, 0.22 eV lower), at the zone-boundary point k = (0, 0.5, 1) (3 valleys, 0.22 eV lower) and at the zone-boundary point k = (0, 0, 1.5) (one valley, 0.28 eV lower). Here k is in the reciprocal axes of the conventional cell. Valleys with a barrier of under 15 meV between them count as one.", "The undoped values hang on the gap, and the coefficient above all on the assumption that electrons and holes have the same relaxation time. At 900 K they hold only for a perfect crystal, since a real one's defects can outnumber so few carriers. At 900 K the coefficient can be tens of μV/K off, since the sums count no state over 18 kT from the Fermi level. At 300 and 600 K the gap is too wide for the sums to give them."]}, "run_times": {"this_property": ["r²SCAN single point, 2 runs (8 atoms): 5 s (3×3×3 k-mesh) and 10 s (5×5×5 k-mesh) on 4 vCPUs (AMD EPYC).", "r²SCAN single point with band energies, 3 runs (8 atoms, 3×3×3 k-mesh): from 9 s (bands at 25 k-points) to 12 s (bands at 52 k-points) on 4 vCPUs (AMD EPYC), summing to 32 s.", "r²SCAN+SOC single point with band energies, 5 runs (8 atoms, 3×3×3 k-mesh): from 9 s (bands at 11 k-points) to 44 s (bands at 98 k-points) on 16 vCPUs (AMD EPYC), summing to 88 s.", "r²SCAN+SOC single point with band energies (8 atoms, 3×3×3 k-mesh, bands at 4 k-points): 16 s on 4 vCPUs (AMD EPYC).", "Gaussian-process model of a hybrid's correction to the bands, 3 runs: 2 s each on 4 vCPUs (Intel Xeon), summing to 6 s.", "HSE06+SOC single point with band energies, 2 runs (8 atoms, 16 k-points, light settings): 94 s (bands at 12 k-points) and 1.9 min (bands at 18 k-points) on 32 vCPUs (AMD EPYC).", "BoltzTraP2, band interpolation and Boltzmann transport (8 atoms, 10 bands, 115 irreducible k-points): 6 s on 4 vCPUs (Intel Xeon).", "BoltzTraP2, band interpolation and search for valleys (8 atoms, 10 bands, 115 irreducible k-points): 2 s on 4 vCPUs (Intel Xeon).", "Together these used 2.3 vCPU-hours."]}}